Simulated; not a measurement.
{"formula": "NbVCo", "space_group": "Amm2", "property": "electric field gradients and quadrupole couplings", "method": {"name": "r²SCAN", "program": "dft", "known_error": "In our tests on 74 crystals, none a known magnet or with a U, 83 quadrupole couplings lay typically 10% from the measured ones, but small ones can be far off, and in four salts with nearly degenerate d orbitals Fe's Mössbauer splittings were mostly 1.6 to 3 times too large."}, "notes": ["The gradients are for atoms at rest. Vzz is the tensor's principal value of largest size. A coupling is the size of eQVzz/h, for the isotope's tabulated quadrupole moment Q (Stone, IAEA, INDC(NDS)-0833, 2021). A site's number counts its element's sites in the structure's order.", "The gradients are those of the magnetic state, whose order, uneven filling of the orbitals or slight distortion can give a site a gradient or an asymmetry that the structure's symmetry forbids. Where it makes a site's atoms differ, the largest is given. An NQR line leaves out the hyperfine field of that order, which would split it.", "The remaining notes are on the crystal's structure and ground state.", "r²SCAN puts the magnetic metals Cr, Fe and Co too low in energy beside many of their compounds, so one that has been made can seem unstable, most of all where that element is among its competing phases.", "r²SCAN can give a metal moments that are too large, or that the real one lacks, and can choose the wrong order."], "caution": "Some of these results are doubtful; see the notes after them.", "values": {"sites": {"Nb1": {"Vzz_1e21_V_per_m2": -0.63, "asymmetry": 0.55, "Vzz_axis": "towards a neighbouring Nb", "isotope": "93Nb", "quadrupole_coupling_size_MHz": 4.86, "highest_NQR_line_MHz": 0.789}, "Nb2": {"Vzz_1e21_V_per_m2": -1.18, "asymmetry": 0.27, "Vzz_axis": "at 41° to its shortest bond (to Co)", "isotope": "93Nb", "quadrupole_coupling_size_MHz": 9.13, "highest_NQR_line_MHz": 1.51}, "V1": {"Vzz_1e21_V_per_m2": 3.15, "asymmetry": 0.99, "isotope": "51V", "quadrupole_coupling_size_MHz": 3.96, "highest_NQR_line_MHz": 0.76}, "V2": {"Vzz_1e21_V_per_m2": -1.39, "asymmetry": 0.71, "isotope": "51V", "quadrupole_coupling_size_MHz": 1.75, "highest_NQR_line_MHz": 0.354}, "V3": {"Vzz_1e21_V_per_m2": -2.1, "asymmetry": 0.96, "isotope": "51V", "quadrupole_coupling_size_MHz": 2.64, "highest_NQR_line_MHz": 0.51}, "Co1": {"Vzz_1e21_V_per_m2": -2.28, "asymmetry": 0.65, "isotope": "59Co", "quadrupole_coupling_size_MHz": 23.2, "highest_NQR_line_MHz": 4.75}, "Co2": {"Vzz_1e21_V_per_m2": -1.7, "asymmetry": 0.51, "isotope": "59Co", "quadrupole_coupling_size_MHz": 17.3, "highest_NQR_line_MHz": 3.6}}}, "structure": {"cell": {"a": 8.03, "b": 4.95, "c": 8.408}, "sites": [["Nb", "4c", 0.1951, 0, 0], ["Nb", "4c", 0.315, 0, 0.3351], ["V", "2a", 0, 0, 0.494], ["V", "2b", 0.5, 0, 0.8261], ["V", "4d", 0, 0.246, 0.2484], ["Co", "4c", 0.2543, 0, 0.6636], ["Co", "4e", 0.5, 0.2442, 0.0763]], "relaxed_in": "r²SCAN", "starting_structure": "a calculated one from the Materials Project"}, "ground_state": {"method": "r²SCAN", "program": "dft", "energy_above_hull_meV_per_atom": 21, "magnetic_order": "antiferromagnetic"}, "notes_on_the_results": {"notes": ["By Löwdin's projections, Nb1's d orbitals hold 4.41 electrons, and dxy + dx²−y² − (dxz + dyz)/2 − dz² is −0.01, with z along the axis of Vzz; Nb2's d orbitals hold 4.42 electrons, and dxy + dx²−y² − (dxz + dyz)/2 − dz² is +0.01, with z along the axis of Vzz. These counts move charge from anions to cations, so they compare only between sites with like neighbours, and to about 0.03 electron. A positive imbalance makes Vzz more positive, but uneven p orbitals, which aren't counted, often outweigh it.", "At V1, V2, V3, Co1 and Co2, a coarser mesh of k-points may change the gradient by up to a quarter, or by 0.04 × 10²¹ V/m² where it is small.", "Where the asymmetry is near 1, Vzz's sign and axis say little."]}, "run_times": {"this_property": ["r²SCAN single point with electric field gradients, 2 runs (24 atoms, spin-polarised): 1.9 min (300 k-points) and 4.1 min (576 k-points) on 16 vCPUs (AMD EPYC).", "r²SCAN single point (24 atoms, 300 k-points, spin-polarised): 3.0 min on 16 vCPUs (AMD EPYC).", "Together these used 2.4 vCPU-hours."]}}